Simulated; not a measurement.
{"material": "Im-3m Fe(100) on P4₂/mnm IrO₂(110)", "family": "joints between two conductors", "design": {"substrate": "IrO2", "film": "Fe", "fit": 1}, "method": "One abrupt interface between two stoichiometric slabs in vacuum, at 0 K, with the film strained to the substrate. Indices are on the axes of each space group's standard setting. Each crystal was relaxed beforehand in r²SCAN+rVV10 in VASP. The learned potential PET-MAD ranked its faces and endings, and with D3 chose the arrangement, and but for magnetic metals and some other magnets set the film's thinning and inner displacements and each slab's far face, which DFT holds as they are. r²SCAN+rVV10 in our DFT code (PAW, 480 eV, dipole correction) relaxed up to 6 Å on each side of the interface, and the same atoms of each slab alone, for up to three pairs of endings. The values are those of the pair with the highest work of separation less the cost of its two cuts, which is the potential's less what the bare slabs gain in DFT.", "check_against_measurements": {"summary": "The works were compared with published values for 30 pairs. The 6 pairs of solid elements, whose values rest on estimated surface energies, were 0.27 J/m² off (root mean square), but the 24 of a metal on a carbide, nitride or boride, mostly measured as liquid drops and then raised by 28% (the median by which the solid metals' calculated surface energies exceed their liquids' measured surface tensions), were 1.3 J/m² too high on average, and their differences hardly beat predicting none (1.15 against 1.26 J/m²). The work functions of 41 faces, nearly all of elements, were 0.31 eV off, and 0.11 eV too low on average. Works between other compounds, and the distance, are unchecked. About a fifth of the library was added after this comparison: most of its magnets, ordered alloys and semimetals, every crystal of over 24 atoms, and those with Pr, Nd or a noble gas.", "properties": {"work of separation": {"bar": "missed, with an error in a change of 1.18 J/m², against a bar of 0.45 and 1.44 for predicting no change", "least_change_taken_as_resolved": "1.45 J/m²"}, "contact potential": {"bar": "missed, with an error in a change of 0.41 eV, against a bar of 0.30 and 0.82 for predicting no change", "least_change_taken_as_resolved": "0.45 eV"}}}, "warnings": ["Nothing tests how far the two crystals would react in time, or whether this interface could be grown. Other faces, endings or oxygen contents can give very different values."], "caution": "Some of these results are doubtful; see the notes after them.", "substrate": {"formula": "IrO2", "space_group": "P4_2/mnm", "lattice_lengths_A": [4.47, 4.47, 3.159], "face": "(110)", "cells_in_the_ending": 1, "outer_planes_before_relaxing": "O, Ir₂O₂ at 1.2 Å, O at 2.4 Å", "on_the_relaxed_bare_face": "each element's outermost atom lies at a depth of 0.0 Å for O and 1.2 Å for Ir", "bare_work_function_eV": 6.04}, "film": {"formula": "Fe", "space_group": "Im-3m", "lattice_lengths_A": [2.855, 2.855, 2.855], "face": "(100)", "cells_in_the_ending": 1, "outer_planes_before_relaxing": "Fe, Fe at 1.4 Å, Fe at 2.9 Å", "note": "The lattice lengths are the unstrained crystal's, and the bare levels the strained film's.", "bare_work_function_eV": 3.84}, "fit": "5 cells of Fe(100) on 2 of IrO₂(110), with [012] along [001], in 39.9 Å² and 93 atoms; the film is strained by −1.0% and −1.0% in the plane and +1.1% along its normal", "values": {"work_of_separation_J_per_m2": 3.39, "shortest_distance_across_A": 1.77, "contact_potential_eV": -2.2}, "standard_errors": {}, "definitions": {"work_of_separation_J_per_m2": "The energy to part the interface into two relaxed slabs, with the film still strained.", "shortest_distance_across_A": "The shortest distance between an atom of the substrate and one of the film.", "contact_potential_eV": "The film's work function less the substrate's, on the bare faces that join."}, "search": ["the learned potential PET-MAD, with D3's dispersion, relaxed 32 placings, and has a work of separation of 5.11 J/m² for this one", "IrO₂ ends, before relaxing and in one cell of its face, in O, Ir₂O₂ at 1.2 Å, O at 2.4 Å", "the potential has no spin, and was given Cr in place of Fe", "in the search, ferromagnetic Fe kept its bulk's structure throughout"], "other_endings": [], "bonding": "shortest distance across 1.77 Å (Fe–O, the film's atom first); contacts within 1.17 times their covalent radii and 0.7 Å of both atoms' shortest: Fe–O 15.0 per nm² at 1.77–2.28 Å, Fe–Ir 7.5 per nm² at 2.52–2.76 Å", "structure": {"cell_A": [[6.318, 0.0, 0.0], [0.0, 6.322, 0.0], [0.0, 0.0, 38.4]], "symbols": "O Ir Ir O O O O Ir Ir O O O O Ir Ir O O O O Ir Ir O O O O Ir Ir O O O O Ir Ir O O O O Ir Ir O O O O Ir Ir O O O Fe Fe Fe Fe Fe Fe Fe Fe Fe Fe Fe Fe Fe Fe Fe Fe Fe Fe Fe Fe Fe Fe Fe Fe Fe Fe Fe Fe Fe Fe Fe Fe Fe Fe Fe Fe Fe Fe Fe Fe Fe Fe Fe Fe Fe", "substrate_atoms": 48, "positions_from_the_learned_potential_A": [[6.32, 0.02, 6.83], [6.32, 3.18, 8.06], [1.58, 0.02, 7.98], [1.58, 1.98, 7.94], [1.58, 4.38, 7.94], [6.32, 0.01, 9.23], [6.32, 3.14, 9.98], [0.0, 6.32, 11.17], [1.58, 3.16, 11.18], [1.58, 5.11, 11.17], [1.58, 1.21, 11.17], [0.0, 3.16, 12.4], [0.0, 0.0, 13.14], [6.31, 3.17, 14.33], [1.58, 6.32, 14.39], [1.58, 1.95, 14.39], [1.58, 4.37, 14.33], [0.0, 6.27, 15.6], [6.28, 3.34, 16.26], [0.0, 0.12, 17.81], [1.6, 3.24, 17.42], [1.61, 5.18, 18.05], [1.58, 1.26, 17.35], [0.1, 3.2, 18.6], [3.16, 0.02, 6.83], [3.16, 3.18, 8.06], [4.74, 0.02, 7.98], [4.74, 1.98, 7.94], [4.74, 4.38, 7.94], [3.16, 0.01, 9.23], [3.16, 3.14, 9.98], [3.16, 6.32, 11.17], [4.74, 3.16, 11.18], [4.74, 5.11, 11.17], [4.74, 1.21, 11.17], [3.16, 3.16, 12.4], [3.16, 0.0, 13.14], [3.17, 3.17, 14.34], [4.74, 6.32, 14.38], [4.74, 1.95, 14.37], [4.74, 4.38, 14.3], [3.17, 6.26, 15.62], [3.19, 3.29, 16.29], [3.16, 0.15, 17.83], [4.72, 3.24, 17.54], [4.71, 5.2, 18.09], [4.75, 1.28, 17.4], [3.05, 3.08, 18.77], [0.49, 0.4, 31.57], [6.17, 4.82, 30.13], [0.49, 0.4, 28.68], [6.17, 4.82, 27.24], [0.49, 0.4, 25.8], [6.17, 4.82, 24.35], [0.49, 0.4, 22.91], [6.17, 4.82, 21.47], [0.49, 0.4, 20.02], [1.75, 4.19, 31.57], [1.12, 2.29, 30.13], [1.75, 4.19, 28.68], [1.12, 2.29, 27.24], [1.75, 4.19, 25.8], [1.12, 2.29, 24.35], [1.75, 4.19, 22.91], [1.12, 2.29, 21.47], [1.75, 4.19, 20.02], [4.28, 5.45, 31.57], [3.64, 3.56, 30.13], [4.28, 5.45, 28.68], [3.64, 3.56, 27.24], [4.28, 5.45, 25.8], [3.64, 3.56, 24.35], [4.28, 5.45, 22.91], [3.64, 3.56, 21.47], [4.28, 5.45, 20.02], [5.54, 2.92, 31.57], [4.91, 1.03, 30.13], [5.54, 2.92, 28.68], [4.91, 1.03, 27.24], [5.54, 2.92, 25.8], [4.91, 1.03, 24.35], [5.54, 2.92, 22.91], [4.91, 1.03, 21.47], [5.54, 2.92, 20.02], [3.01, 1.66, 31.57], [2.38, 6.09, 30.13], [3.01, 1.66, 28.68], [2.38, 6.09, 27.24], [3.01, 1.66, 25.8], [2.38, 6.09, 24.35], [3.01, 1.66, 22.91], [2.38, 6.09, 21.47], [3.01, 1.66, 20.02]], "relaxed_positions_A": [[6.32, 0.02, 6.83], [6.32, 3.18, 8.06], [1.58, 0.02, 7.98], [1.58, 1.98, 7.94], [1.58, 4.38, 7.94], [6.32, 0.01, 9.23], [6.32, 3.14, 9.98], [0.0, 6.32, 11.17], [1.58, 3.16, 11.18], [1.58, 5.11, 11.17], [1.58, 1.21, 11.17], [0.0, 3.16, 12.4], [0.0, 0.0, 13.14], [6.32, 3.16, 14.32], [1.58, 6.31, 14.38], [1.58, 1.94, 14.35], [1.58, 4.36, 14.33], [0.01, 6.29, 15.59], [6.31, 3.19, 16.24], [-0.01, 0.02, 17.67], [1.57, 3.17, 17.43], [1.58, 5.11, 17.81], [1.56, 1.24, 17.74], [-0.01, 3.09, 18.6], [3.16, 0.02, 6.83], [3.16, 3.18, 8.06], [4.74, 0.02, 7.98], [4.74, 1.98, 7.94], [4.74, 4.38, 7.94], [3.16, 0.01, 9.23], [3.16, 3.14, 9.98], [3.16, 6.32, 11.17], [4.74, 3.16, 11.18], [4.74, 5.11, 11.17], [4.74, 1.21, 11.17], [3.16, 3.16, 12.4], [3.16, 0.0, 13.14], [3.16, 3.15, 14.33], [4.74, 6.31, 14.38], [4.74, 1.94, 14.34], [4.73, 4.37, 14.34], [3.15, 6.29, 15.63], [3.15, 3.21, 16.25], [3.16, 0.04, 17.79], [4.73, 3.17, 17.42], [4.74, 5.1, 17.8], [4.73, 1.22, 17.43], [3.15, 3.18, 18.67], [1.09, 0.74, 31.63], [6.78, 5.16, 30.19], [1.09, 0.74, 28.75], [6.78, 5.16, 27.3], [1.09, 0.74, 25.86], [6.77, 5.17, 24.42], [1.11, 0.74, 22.97], [6.8, 5.24, 21.5], [1.03, 0.79, 19.83], [2.35, 4.53, 31.63], [1.72, 2.63, 30.19], [2.35, 4.53, 28.75], [1.72, 2.63, 27.3], [2.35, 4.53, 25.86], [1.73, 2.64, 24.42], [2.34, 4.56, 22.97], [1.76, 2.62, 21.56], [2.34, 4.54, 19.88], [4.88, 5.79, 31.63], [4.25, 3.9, 30.19], [4.88, 5.79, 28.75], [4.25, 3.9, 27.3], [4.88, 5.79, 25.86], [4.24, 3.89, 24.42], [4.87, 5.79, 22.97], [4.2, 3.93, 21.55], [4.96, 5.8, 19.81], [6.14, 3.27, 31.63], [5.51, 1.37, 30.19], [6.14, 3.27, 28.75], [5.51, 1.37, 27.3], [6.14, 3.27, 25.86], [5.52, 1.37, 24.42], [6.14, 3.27, 22.97], [5.52, 1.3, 21.53], [6.14, 3.26, 20.35], [3.62, 2.0, 31.63], [2.98, 6.43, 30.19], [3.62, 2.0, 28.75], [2.98, 6.43, 27.3], [3.62, 2.0, 25.86], [2.99, 6.43, 24.42], [3.63, 1.98, 22.96], [2.98, 6.4, 21.43], [3.63, 1.94, 20.04]], "largest_force_eV_per_A": 0.16}, "notes_on_the_results": {"warnings": ["Relaxation hadn't settled in the joined cell (0.16 eV/Å)."]}, "run_times": ["structure search with the learned potential PET-MAD and D3 (93 atoms): 226 s on 16 vCPUs (AMD EPYC).", "r²SCAN+rVV10 relaxation of a slab in our DFT code, 5 runs (45 to 93 atoms): 81 to 3,822 s each on 16 vCPUs (AMD EPYC).", "r²SCAN+rVV10 single point of a slab in our DFT code (93 atoms): 616 s on 60 vCPUs (Intel Xeon).", "r²SCAN+rVV10 single point of a slab in our DFT code, 2 runs (45 to 48 atoms): 44 to 145 s each on 16 vCPUs (AMD EPYC)."]}